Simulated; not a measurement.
{"material": "amorphous Al₀.₅Si₀.₅N₁.₁₇ on GaN", "family": "amorphous insulators on GaN and silicon carbide", "design": {"channel": "GaN", "host": "Si", "guest": "Al", "share": 0.5, "nitrogen": 1}, "what": "one cell of amorphous Al₀.₅Si₀.₅N₁.₁₇", "formula": "Al30N70Si30", "method": "Quenched from the melt with the learned potential PET-MAD, which also gave the vibrations, and relaxed with its cell in r²SCAN (our DFT code). The gap with vibrations is from one snapshot, so its difference from the gap at rest is noisy. A gap is at Γ. It passes over one filled level for every 20 anions, and up to as many empty ones that are spread over fewer than ten atoms. The optical permittivity is from r²SCAN in VASP.", "check_against_measurements": {"summary": "Barriers for holes were compared with 18 photoemission values from three groups, mostly of simple oxides on GaN. A change of insulator within one group's values was 0.63 eV off, against 1.03 eV for predicting no change, but among the metal oxides alone it was hardly better than predicting no change. Barriers for electrons failed the same check (1.6 eV off, no better than no change), and oxynitrides, the interface's own dipole and the other properties are unchecked.", "properties": {"barrier for holes": {"bar": "missed, with an error in a change of 0.63 eV, where 0.5 was allowed and predicting no change gives 1.03", "least_change_taken_as_resolved": "0.65 eV"}}, "failed": {"barrier for electrons": "an error in a change of 1.63 eV, against a bar of 0.50 and 1.60 for predicting no change"}}, "known_limit": "Against 12 measured cases on GaN and SiC, ten of this method's conduction edges were within about 0.8 eV, as often high as low. MgO's was about 3 eV too low, and that of an oxide of Al and Ti 1.5 eV too high. So a change in the barrier for electrons between insulators was no better than predicting none.", "caveats": ["By our own rule, a cell is partly crystallised if its cations' strongest Bragg peak is over half a perfect crystal's. Glassy ones have 0.15 to 0.4 of it, and some lie between.", "The hybrid's gaps of these glasses can miss those of real films by about 2 eV either way. Silica's is 9.9 eV against a measured 8.9 (Afanas'ev and Stesmans, 2000), and MgO's barriers on GaN are 2.3 eV for holes and 0.1 for electrons, against a measured 1.2 and 2.8 (Supardan and colleagues, 2019)."], "quench_ps": 13.8, "partly_crystallised": false, "density_g_cm3": 2.876, "optical_permittivity_zz": 4.012, "gap_ev": {"r2scan": 3.075, "hse06": 3.881, "dielectric_dependent_pbe0": 4.616, "dielectric_dependent_pbe0_with_vibrations": 4.263}, "cations": {"Al": {"anions_around": 4.0, "median_bond_angstrom": 1.901}, "Si": {"anions_around": 4.0, "median_bond_angstrom": 1.739}}, "largest_force_left_ev_angstrom": 0.033, "structure_from_learned_potential": {"lattice_angstrom": [[11.541, 0.0, 0.0], [0.0, 11.541, 0.0], [0.0, 0.0, 11.541]], "sites_fractional": [["Si", 0.7661, 0.6782, 0.4302], ["N", 0.3714, 0.9241, 0.057], ["N", 0.9265, 0.0072, 0.9017], ["Al", 0.1576, 0.5539, 0.392], ["Al", 0.833, 0.7884, 0.6577], ["Al", 0.6279, 0.0556, 0.3237], ["N", 0.0201, 0.279, 0.5914], ["N", 0.1364, 0.0232, 0.1095], ["Si", 0.7457, 0.2792, 0.7275], ["N", 0.8136, 0.5582, 0.5036], ["N", 0.1288, 0.2715, 0.3448], ["Al", 0.9155, 0.4818, 0.3134], ["N", 0.155, 0.8064, 0.9777], ["N", 0.5539, 0.7265, 0.9558], ["Si", 0.0183, 0.9878, 0.189], ["N", 0.0672, 0.8683, 0.2805], ["N", 0.5431, 0.2539, 0.1046], ["N", 0.7121, 0.8843, 0.9484], ["Al", 0.3176, 0.0768, 0.3178], ["N", 0.5819, 0.4459, 0.4603], ["N", 0.0125, 0.6819, 0.1486], ["N", 0.7352, 0.3389, 0.0493], ["Si", 0.6893, 0.6029, 0.2095], ["N", 0.208, 0.4024, 0.7735], ["Si", 0.4522, 0.2092, 0.2066], ["Si", 0.2094, 0.1518, 0.0752], ["N", 0.8285, 0.153, 0.717], ["Al", 0.1984, 0.8586, 0.3812], ["N", 0.9724, 0.5345, 0.7244], ["N", 0.3461, 0.6448, 0.9075], ["Al", 0.3564, 0.0105, 0.9232], ["N", 0.4975, 0.0168, 0.8466], ["Al", 0.8903, 0.6725, 0.0382], ["Si", 0.0898, 0.1688, 0.6649], ["Si", 0.4888, 0.9199, 0.5153], ["Si", 0.689, 0.21, 0.1192], ["N", 0.6568, 0.6639, 0.3391], ["Si", 0.699, 0.4716, 0.5465], ["Al", 0.6333, 0.8024, 0.0692], ["N", 0.2129, 0.4828, 0.2473], ["Si", 0.9472, 0.1104, 0.804], ["Al", 0.3008, 0.6179, 0.2479], ["Al", 0.611, 0.1071, 0.8959], ["N", 0.9863, 0.7428, 0.6337], ["Si", 0.8362, 0.1111, 0.3202], ["N", 0.1408, 0.5419, 0.0031], ["N", 0.1464, 0.4591, 0.5191], ["Si", 0.2805, 0.0439, 0.5739], ["Al", 0.2237, 0.2338, 0.8203], ["N", 0.1306, 0.2731, 0.107], ["N", 0.425, 0.3193, 0.3157], ["N", 0.9617, 0.1218, 0.2408], ["N", 0.8592, 0.5288, 0.9876], ["Si", 0.4842, 0.4847, 0.5705], ["N", 0.7713, 0.9734, 0.3161], ["Al", 0.2246, 0.8851, 0.1256], ["Si", 0.0351, 0.2556, 0.2225], ["Al", 0.2191, 0.5395, 0.8672], ["Si", 0.8107, 0.9866, 0.9966], ["Al", 0.4071, 0.2663, 0.4717], ["Al", 0.9697, 0.586, 0.5517], ["Al", 0.1115, 0.4375, 0.1151], ["N", 0.0092, 0.0448, 0.6714], ["N", 0.3216, 0.8801, 0.8232], ["Si", 0.1397, 0.6767, 0.0653], ["Al", 0.2718, 0.452, 0.6243], ["N", 0.6374, 0.2431, 0.8235], ["N", 0.2311, 0.1449, 0.6757], ["N", 0.6017, 0.5492, 0.6472], ["N", 0.4038, 0.9685, 0.6211], ["Si", 0.8725, 0.069, 0.6005], ["Al", 0.0451, 0.3862, 0.7375], ["N", 0.7412, 0.6992, 0.7687], ["N", 0.3055, 0.9248, 0.2773], ["N", 0.864, 0.7642, 0.3558], ["Si", 0.8731, 0.2845, 0.5166], ["Al", 0.0373, 0.8998, 0.5903], ["Al", 0.4943, 0.5898, 0.903], ["Si", 0.3626, 0.6717, 0.4669], ["N", 0.3383, 0.1255, 0.4626], ["N", 0.1759, 0.9432, 0.52], ["N", 0.715, 0.097, 0.0245], ["Si", 0.2487, 0.7602, 0.8568], ["Si", 0.8423, 0.4362, 0.0991], ["N", 0.4557, 0.7913, 0.4617], ["N", 0.7532, 0.7219, 0.1306], ["Al", 0.512, 0.47, 0.3212], ["N", 0.9665, 0.3877, 0.1809], ["Si", 0.677, 0.3652, 0.9], ["N", 0.4894, 0.0664, 0.2479], ["N", 0.5643, 0.4558, 0.9279], ["Si", 0.4318, 0.9366, 0.1925], ["Si", 0.996, 0.7287, 0.2928], ["N", 0.9327, 0.3694, 0.4188], ["N", 0.5577, 0.8098, 0.7292], ["Si", 0.6316, 0.6954, 0.658], ["N", 0.2737, 0.147, 0.9425], ["Al", 0.574, 0.4097, 0.0788], ["N", 0.4231, 0.6033, 0.3438], ["N", 0.1696, 0.6675, 0.775], ["Al", 0.2587, 0.3251, 0.2643], ["N", 0.9485, 0.7324, 0.886], ["N", 0.8558, 0.1428, 0.4719], ["Al", 0.5207, 0.7328, 0.3251], ["Si", 0.6484, 0.7908, 0.8537], ["N", 0.7943, 0.506, 0.2214], ["N", 0.9041, 0.9185, 0.1047], ["N", 0.5264, 0.8235, 0.1912], ["N", 0.0488, 0.225, 0.8056], ["N", 0.2307, 0.6987, 0.4008], ["N", 0.8553, 0.928, 0.5775], ["N", 0.0106, 0.6024, 0.3789], ["N", 0.6034, 0.9904, 0.4687], ["Al", 0.7421, 0.9061, 0.4654], ["Al", 0.8408, 0.545, 0.8305], ["N", 0.3683, 0.5816, 0.5819], ["Al", 0.4002, 0.7595, 0.03], ["Al", 0.0052, 0.8696, 0.9523], ["N", 0.7118, 0.7605, 0.5451], ["Al", 0.8126, 0.8444, 0.2262], ["N", 0.7548, 0.336, 0.5878], ["N", 0.7845, 0.399, 0.806], ["N", 0.3077, 0.1794, 0.1906], ["Si", 0.0244, 0.6744, 0.768], ["N", 0.272, 0.7185, 0.1344], ["N", 0.4023, 0.3622, 0.5926], ["Si", 0.0732, 0.3423, 0.4612], ["N", 0.5646, 0.5248, 0.1783], ["Si", 0.4481, 0.9146, 0.7529], ["N", 0.7189, 0.1856, 0.2643]]}, "structure_after_r2scan": {"lattice_angstrom": [[11.992, 0.055, 0.027], [0.055, 11.064, -0.024], [0.027, -0.024, 11.456]], "sites_fractional": [["Si", 0.7646, 0.6872, 0.424], ["N", 0.3633, 0.9298, 0.0564], ["N", 0.9277, 0.0146, 0.9128], ["Al", 0.1593, 0.5477, 0.3962], ["Al", 0.8252, 0.8005, 0.6674], ["Al", 0.6267, 0.064, 0.3211], ["N", 0.0306, 0.2729, 0.5899], ["N", 0.1305, 0.0255, 0.1154], ["Si", 0.7549, 0.2843, 0.7274], ["N", 0.8126, 0.554, 0.485], ["N", 0.1433, 0.2341, 0.3412], ["Al", 0.9114, 0.4838, 0.3231], ["N", 0.1531, 0.8109, 0.9777], ["N", 0.5532, 0.7257, 0.9539], ["Si", 0.0157, 0.9827, 0.1935], ["N", 0.0645, 0.8685, 0.2909], ["N", 0.545, 0.2581, 0.1144], ["N", 0.7062, 0.8965, 0.9387], ["Al", 0.2598, 0.0953, 0.3188], ["N", 0.587, 0.4348, 0.4517], ["N", 0.018, 0.6764, 0.1505], ["N", 0.731, 0.3442, 0.0497], ["Si", 0.6901, 0.6076, 0.2098], ["N", 0.2135, 0.4034, 0.7637], ["Si", 0.4486, 0.2038, 0.2054], ["Si", 0.2069, 0.1532, 0.0704], ["N", 0.8545, 0.1737, 0.7217], ["Al", 0.1998, 0.8554, 0.3777], ["N", 0.9737, 0.534, 0.7168], ["N", 0.3437, 0.6457, 0.9051], ["Al", 0.361, 0.0149, 0.9207], ["N", 0.499, 0.0134, 0.8504], ["Al", 0.893, 0.6784, 0.045], ["Si", 0.0908, 0.1569, 0.6661], ["Si", 0.4591, 0.9598, 0.4889], ["Si", 0.6862, 0.2144, 0.1263], ["N", 0.6565, 0.6838, 0.3348], ["Si", 0.7018, 0.4658, 0.5346], ["Al", 0.6268, 0.8084, 0.0671], ["N", 0.2066, 0.481, 0.246], ["Si", 0.954, 0.1172, 0.8128], ["Al", 0.2974, 0.6181, 0.2534], ["Al", 0.6255, 0.0827, 0.8973], ["N", 0.9759, 0.7542, 0.6345], ["Si", 0.832, 0.1089, 0.3291], ["N", 0.1409, 0.5378, 0.9967], ["N", 0.1798, 0.4294, 0.5023], ["Si", 0.2832, 0.0357, 0.58], ["Al", 0.2252, 0.2356, 0.8155], ["N", 0.1197, 0.2698, 0.1011], ["N", 0.4201, 0.3154, 0.3185], ["N", 0.953, 0.1174, 0.2444], ["N", 0.8643, 0.5306, 0.9896], ["Si", 0.4941, 0.4771, 0.5665], ["N", 0.7609, 0.9701, 0.3348], ["Al", 0.2243, 0.8885, 0.1208], ["Si", 0.0314, 0.2472, 0.2179], ["Al", 0.2212, 0.5401, 0.8625], ["Si", 0.8126, 0.9864, 0.0025], ["Al", 0.4227, 0.2485, 0.471], ["Al", 0.9538, 0.5969, 0.5498], ["Al", 0.1037, 0.4384, 0.1147], ["N", 0.0074, 0.0301, 0.6726], ["N", 0.3221, 0.8849, 0.8185], ["Si", 0.1412, 0.6748, 0.0653], ["Al", 0.2886, 0.4402, 0.6161], ["N", 0.6561, 0.227, 0.8229], ["N", 0.2281, 0.1432, 0.6706], ["N", 0.609, 0.5433, 0.6372], ["N", 0.4044, 0.9692, 0.6244], ["Si", 0.8711, 0.0678, 0.6127], ["Al", 0.0574, 0.3872, 0.7282], ["N", 0.7416, 0.6966, 0.7698], ["N", 0.2919, 0.9362, 0.2725], ["N", 0.8676, 0.7547, 0.3462], ["Si", 0.8907, 0.2829, 0.52], ["Al", 0.0662, 0.8878, 0.606], ["Al", 0.4882, 0.5893, 0.8961], ["Si", 0.3679, 0.677, 0.464], ["N", 0.3517, 0.0964, 0.4546], ["N", 0.184, 0.9369, 0.5226], ["N", 0.7169, 0.0945, 0.0376], ["Si", 0.2482, 0.7663, 0.8579], ["Si", 0.8415, 0.4369, 0.1017], ["N", 0.4448, 0.8116, 0.4443], ["N", 0.7483, 0.7292, 0.1256], ["Al", 0.512, 0.4642, 0.3172], ["N", 0.9642, 0.387, 0.1844], ["Si", 0.6735, 0.3622, 0.8972], ["N", 0.4981, 0.062, 0.2378], ["N", 0.5576, 0.4498, 0.923], ["Si", 0.4203, 0.9429, 0.194], ["Si", 0.9976, 0.7264, 0.2957], ["N", 0.9557, 0.3613, 0.4159], ["N", 0.5566, 0.8007, 0.7292], ["Si", 0.6368, 0.6923, 0.6558], ["N", 0.2718, 0.1499, 0.9391], ["Al", 0.5757, 0.4138, 0.076], ["N", 0.424, 0.6018, 0.3401], ["N", 0.165, 0.6774, 0.7727], ["Al", 0.2637, 0.3285, 0.2668], ["N", 0.9483, 0.7352, 0.8859], ["N", 0.8673, 0.1358, 0.4778], ["Al", 0.5164, 0.735, 0.3181], ["Si", 0.6448, 0.7884, 0.8517], ["N", 0.7962, 0.5105, 0.2255], ["N", 0.9033, 0.9119, 0.1093], ["N", 0.506, 0.8151, 0.1768], ["N", 0.0601, 0.2226, 0.8063], ["N", 0.2356, 0.6929, 0.402], ["N", 0.7921, 0.952, 0.6269], ["N", 0.0173, 0.6011, 0.3909], ["N", 0.5837, 0.0209, 0.4683], ["Al", 0.707, 0.9285, 0.4971], ["Al", 0.8396, 0.5543, 0.8329], ["N", 0.3809, 0.5785, 0.5777], ["Al", 0.4042, 0.7602, 0.0408], ["Al", 0.0072, 0.8728, 0.9555], ["N", 0.7133, 0.7624, 0.545], ["Al", 0.8047, 0.8458, 0.2332], ["N", 0.7696, 0.3364, 0.5833], ["N", 0.7714, 0.4131, 0.8043], ["N", 0.3074, 0.184, 0.1818], ["Si", 0.0241, 0.6771, 0.7682], ["N", 0.2676, 0.7162, 0.1341], ["N", 0.4184, 0.3484, 0.5941], ["Si", 0.0901, 0.3224, 0.4577], ["N", 0.5708, 0.5297, 0.1798], ["Si", 0.4502, 0.9108, 0.7516], ["N", 0.7221, 0.1918, 0.2706]]}, "run_times": ["r²SCAN and HSE06 on the channel's crystal in our DFT code (4 atoms): 11 s on 16 vCPUs (Intel Xeon).", "melt, quench and vibrations of the glass with PET-MAD, 6 runs (130 atoms): 1,259 to 3,785 s each on 4 vCPUs (AMD EPYC, Intel Xeon).", "r²SCAN relaxation of the glass in our DFT code, 5 runs (130 atoms): 117 to 394 s each on 16 vCPUs (AMD EPYC, Intel Xeon).", "levels of the glass in our DFT code, once with HSE06 and twice with dielectric-dependent PBE0, 5 runs (130 atoms): 137 to 277 s each on 16 vCPUs (AMD EPYC, Intel Xeon).", "r²SCAN relaxation of the glass in our DFT code, with no result: 255 s on 16 vCPUs (Intel Xeon).", "melt and quench of the insulator on the channel with PET-MAD, 10 runs (317 atoms): 1,674 to 2,079 s each on 16 vCPUs (AMD EPYC).", "r²SCAN relaxation of the stack in our DFT code, 10 runs (407 atoms): 383 to 611 s each on 16 vCPUs (AMD EPYC, Intel Xeon)."]}